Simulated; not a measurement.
{"material": "amorphous Hf₄₆Al₂₉Sc₁₃Si₁₂ oxide", "family": "amorphous high-κ oxides", "design": {"base": "Hf", "second": "Al", "second_percent": 29, "third": "Sc", "third_percent": 13, "fourth": "Si", "fourth_percent": 12, "nitrogen": 0}, "nominal_atomic_percent": {"Al": 10.39, "Hf": 16.49, "O": 64.16, "Sc": 4.66, "Si": 4.3}, "method": "One cell of this glass, which learned potentials quenched from the melt and DFT then relaxed. One cell's values scatter about the glass's. Springs kept the hot anions from pairing. So fast a quench leaves more disorder than a real glass has, and the composition may really crystallise or unmix. VASP then calculated the cells in r²SCAN+rVV10 at one k-point, without spin. A cell counts as relaxed if no force is over 0.15 eV/Å. A learned potential proposes how the ions follow a strain or a field, and directions in which it slides are pinned. That can leave one cell's modulus a fifth too high. The moduli are Voigt's averages, an upper bound. Neighbours are counted within 1.32 times the cation's usual distance to its three nearest anions, and their means are over the cations. The mean bond length averages each kind of bond's median. The formation energy is from the elements' crystals and molecules, whose runs had their own cutoff and k-meshes, with no correction. The electrons' responses are plain r²SCAN's. The spectrum is of independent electrons on a finer mesh, with the empty bands raised by HSE06's shift. Tauc's line is fitted where α is 30,000 to 200,000 per cm, and no gap is given where it ends well below the cells' lowest transitions. The index is at 633 nm, from ε∞ in a finite field, with that spectrum's dispersion.", "check_against_measurements": {"summary": "Against measurements on dense films and bulk glasses of oxides and oxynitrides, this method's mean error, and its root-mean-square error in a change, were: density 1% low and 5% (45 cases); Young's modulus 18% low and 21% (29 cases); index 1% high and 3% (34 cases); dielectric constant κ 3% low and 37% (76 cases); Tauc gap 13% low and 23% (31 cases, and 1 with no value). Over amorphous materials of all sorts, they were 1% high and 2% for 50 bond lengths, and 1% high and 13% for 53 coordination numbers. No formation energy or thermal conductivity was compared.", "properties": {"density": {"bar": "met", "least_change_taken_as_resolved": "12%"}, "Young's modulus": {"bar": "missed, with an error in a change of 21% (23% among films), against a bar of 11% and 64% for predicting no change", "least_change_taken_as_resolved": "26%"}, "refractive index": {"bar": "missed, with an error in a change of 4.1% among films, against a bar of 3.5% and 19% for predicting no change", "least_change_taken_as_resolved": "7%"}, "dielectric constant κ": {"bar": "missed, with an error in a change of 37% (45% among films), against a bar of 15% and 90% for predicting no change", "least_change_taken_as_resolved": "57%"}, "Tauc gap": {"bar": "missed, with an error in a change of 23%, against a bar of 9% and 39% for predicting no change", "least_change_taken_as_resolved": "26%"}, "mean bond length": {"bar": "missed, with an error in a change of 2.7% among films, against a bar of 2% and 22% for predicting no change", "least_change_taken_as_resolved": "4%"}, "mean coordination number": {"bar": "missed, with an error in a change of 13% (15% among films), against a bar of 10% and 69% for predicting no change", "least_change_taken_as_resolved": "17%"}}}, "atoms_in_the_cell": {"Al": 11, "Hf": 17, "O": 66, "Sc": 5, "Si": 4}, "density_g_per_cm3": 6.503, "youngs_modulus_gpa": 160.739, "mean_coordination": 5.784, "mean_bond_length_angstrom": 2.013, "formation_energy_ev_per_atom": -3.517, "static_dielectric_constant": 14.259, "refractive_index": 1.935, "tauc_gap_ev": 5.811, "bulk_modulus_gpa": 127.062, "shear_modulus_gpa": 62.343, "electronic_dielectric_constant": 3.653, "hse06_gap_between_levels_at_gamma_ev": 5.541, "failures": [], "structure_from_the_learned_potential": {"cubic_cell_side_angstrom": 10.684, "positions_angstrom": {"Al": [[4.944, 0.774, 4.181], [10.566, 5.728, 6.47], [7.386, 2.913, 9.427], [8.527, 8.31, 5.59], [10.677, 0.173, 6.116], [8.779, 7.716, 2.557], [5.837, 1.142, 1.081], [9.915, 10.649, 1.562], [9.38, 5.341, 9.361], [7.521, 9.025, 0.323], [1.325, 6.213, 9.493]], "Hf": [[3.44, 6.249, 1.73], [8.39, 2.73, 2.01], [0.133, 5.707, 2.025], [5.939, 3.878, 3.95], [0.318, 9.79, 9.634], [2.226, 5.045, 4.494], [10.272, 3.201, 4.771], [5.592, 1.567, 7.147], [3.131, 1.736, 9.795], [8.2, 0.853, 4.743], [8.175, 10.434, 8.063], [3.173, 2.871, 2.136], [6.908, 7.184, 8.493], [2.449, 3.59, 7.336], [6.224, 8.982, 2.892], [4.175, 9.473, 9.804], [4.464, 4.894, 9.682]], "O": [[5.122, 5.945, 0.674], [7.617, 8.555, 7.135], [4.742, 7.507, 2.978], [2.876, 6.003, 10.493], [8.229, 2.855, 4.093], [3.566, 8.442, 8.192], [7.968, 5.671, 7.701], [9.035, 3.59, 9.647], [2.466, 1.75, 6.27], [4.344, 0.376, 8.38], [1.318, 9.667, 6.114], [4.169, 4.534, 3.252], [5.575, 2.322, 5.134], [2.59, 5.385, 8.297], [9.168, 0.959, 2.79], [4.209, 2.991, 8.34], [6.428, 4.34, 9.916], [3.625, 8.266, 5.532], [7.166, 0.464, 6.435], [8.155, 6.553, 9.968], [9.837, 7.251, 5.885], [1.538, 6.479, 5.974], [3.562, 4.735, 5.968], [0.886, 4.055, 6.148], [3.973, 3.329, 0.29], [10.168, 10.599, 7.884], [10.645, 5.765, 8.219], [2.167, 9.09, 3.242], [6.115, 8.709, 9.711], [8.891, 6.081, 1.861], [5.236, 2.01, 2.529], [0.635, 0.989, 4.563], [1.52, 2.784, 8.977], [9.613, 1.714, 6.056], [0.754, 9.791, 1.122], [2.082, 4.719, 2.109], [6.663, 4.992, 5.414], [4.619, 0.24, 5.89], [9.195, 4.463, 6.01], [7.043, 7.702, 1.496], [1.741, 3.065, 3.96], [8.89, 9.23, 1.586], [10.133, 3.539, 1.793], [0.876, 7.97, 9.474], [4.403, 0.615, 0.229], [0.154, 5.276, 10.593], [10.406, 7.623, 3.227], [7.219, 2.091, 0.502], [7.063, 3.245, 7.432], [7.026, 4.224, 2.29], [5.191, 6.245, 8.17], [7.009, 1.207, 8.826], [7.709, 8.096, 4.029], [2.632, 6.833, 3.723], [3.293, 8.742, 0.829], [6.639, 0.126, 3.804], [1.48, 7.199, 1.469], [3.247, 1.251, 3.666], [1.895, 2.024, 0.854], [2.139, 10.586, 9.44], [0.155, 5.072, 3.982], [10.049, 0.965, 0.102], [9.332, 9.889, 5.314], [6.461, 10.177, 1.237], [8.685, 9.396, 9.697], [4.499, 9.745, 3.597]], "Sc": [[0.181, 2.849, 10.585], [0.829, 8.044, 4.851], [3.482, 6.706, 6.984], [7.081, 5.69, 0.854], [3.204, 9.954, 6.847]], "Si": [[7.658, 4.522, 6.605], [2.091, 1.631, 4.699], [3.594, 8.348, 3.892], [1.872, 8.759, 1.653]]}}, "structure_relaxed_by_dft": {"cubic_cell_side_angstrom": 10.645, "positions_angstrom": {"Al": [[4.978, 0.792, 4.197], [10.556, 5.655, 6.404], [7.307, 2.915, 9.418], [8.493, 8.236, 5.602], [10.64, 0.083, 6.266], [8.768, 7.749, 2.617], [5.75, 1.151, 1.062], [9.961, 10.623, 1.52], [9.29, 5.312, 9.283], [7.613, 9.014, 0.338], [1.321, 6.029, 9.458]], "Hf": [[3.437, 6.166, 1.737], [8.444, 2.517, 1.891], [0.124, 5.762, 2.058], [5.996, 3.791, 3.828], [0.417, 9.547, 9.113], [2.223, 5.001, 4.455], [10.104, 3.345, 4.464], [5.566, 1.629, 7.097], [3.079, 1.754, 9.744], [8.288, 0.776, 4.73], [7.89, 10.311, 8.203], [3.142, 2.815, 2.141], [6.847, 7.098, 8.447], [2.374, 3.623, 7.284], [6.204, 8.974, 2.854], [4.278, 9.514, 9.719], [4.425, 4.852, 9.62]], "O": [[5.102, 5.99, 0.622], [7.549, 8.47, 7.102], [4.677, 7.542, 2.918], [2.787, 5.718, 10.529], [8.088, 2.738, 4.005], [3.696, 8.504, 8.084], [7.956, 5.633, 7.659], [8.939, 3.605, 9.698], [2.458, 1.78, 6.311], [4.317, 0.459, 8.36], [1.034, 9.462, 7.06], [4.169, 4.487, 3.196], [5.559, 2.335, 5.126], [2.601, 5.425, 8.248], [9.407, 0.916, 2.934], [4.161, 3.032, 8.308], [6.399, 4.394, 9.831], [3.211, 8.447, 5.418], [7.267, 0.545, 6.46], [8.142, 6.572, 9.915], [9.807, 7.184, 5.893], [1.535, 6.49, 5.955], [3.537, 4.744, 5.946], [0.893, 4.066, 6.023], [3.997, 3.264, 0.323], [9.78, 0.181, 7.876], [10.619, 5.571, 8.172], [2.184, 9.096, 2.968], [6.338, 8.891, 9.503], [8.86, 6.149, 1.88], [5.262, 1.997, 2.55], [1.271, 0.048, 4.915], [1.488, 2.873, 8.993], [9.999, 1.664, 5.614], [0.711, 9.742, 0.834], [2.026, 4.636, 2.211], [6.639, 4.952, 5.328], [4.645, 0.223, 5.902], [9.138, 4.421, 5.923], [7.01, 7.705, 1.448], [1.435, 2.762, 3.954], [8.827, 9.287, 1.709], [10.048, 3.646, 2.098], [0.968, 7.753, 9.365], [4.287, 0.613, 0.283], [0.102, 5.205, 10.597], [10.412, 7.669, 3.259], [7.066, 2.123, 0.463], [7.047, 3.236, 7.398], [7.103, 4.154, 2.19], [5.121, 6.228, 8.124], [6.824, 1.233, 8.838], [7.655, 8.057, 4.044], [2.612, 6.802, 3.686], [3.282, 8.663, 0.6], [6.683, 0.126, 3.776], [1.486, 7.155, 1.391], [3.305, 1.372, 3.733], [1.832, 2.024, 0.857], [2.146, 10.566, 9.33], [0.187, 5.207, 4.023], [9.703, 1.398, 0.495], [9.404, 9.75, 5.321], [6.411, 10.149, 1.161], [8.903, 9.418, 9.773], [4.491, 9.764, 3.58]], "Sc": [[0.194, 3.002, 10.631], [0.819, 8.124, 4.907], [3.389, 6.761, 6.929], [7.069, 5.665, 0.855], [3.094, 10.059, 6.885]], "Si": [[7.617, 4.501, 6.537], [2.055, 1.443, 4.754], [3.492, 8.41, 3.781], [1.852, 8.736, 1.407]]}}, "run_times": ["melt and quench on the learned potential PET-MAD-S 1.6 (with VASP's single points, to correct its pressure), 6 runs (98 to 103 atoms): 6,088 to 6,883 s each on 4 vCPUs (AMD EPYC).", "r²SCAN+rVV10 relaxation in VASP, 6 runs (98 to 103 atoms): 338 to 1,543 s each on 16 vCPUs (AMD EPYC, Intel Xeon).", "r²SCAN response to a field in VASP, 4 runs (98 to 103 atoms): 1,117 to 2,321 s each on 16 vCPUs (AMD EPYC, Intel Xeon).", "r²SCAN+rVV10 force constants in VASP, 4 runs (98 to 103 atoms): 706 to 1,194 s each on 16 vCPUs (AMD EPYC, Intel Xeon).", "r²SCAN+rVV10 elastic constants in VASP, 6 runs (98 to 103 atoms): 1,019 to 1,922 s each on 16 vCPUs (AMD EPYC, Intel Xeon).", "HSE06 levels in VASP, 4 runs (98 to 103 atoms): 182 to 231 s each on 16 vCPUs (AMD EPYC).", "r²SCAN optical spectrum in VASP, 4 runs (98 to 103 atoms): 528 to 851 s each on 16 vCPUs (AMD EPYC, Intel Xeon)."]}